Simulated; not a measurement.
{"formula": "Ti4InAl", "space_group": "C2/m", "property": "plasma frequency and Fermi velocity", "method": {"name": "r²SCAN", "program": "The DFT code and BoltzTraP2 26.3.1", "known_error": "In our tests on 28 metals, its plasma frequencies missed the measured ones by 13% in the median and were mostly too high, most of all in the magnets Fe and FeSn, at 1.7 and 2.6 times the measured."}, "notes": ["BoltzTraP2 interpolated the bands from 4164 irreducible k-points. The sums over the Fermi surface are at 300 K, without spin–orbit coupling, averaged over magnetic domains. The plasma frequency is Drude's, unscreened. All electrons are taken to have one mean free path λ, which isn't calculated. Correlations that make electrons heavier are left out.", "These are the figures of the magnetic order that is given, and can change much with that order."], "caution": "The crystal's structure or ground state is in some doubt; see the notes after the results.", "values": {"plasma_frequency_eV": 2.17, "rms_fermi_velocity_1e5_m_per_s": 2.75, "resistivity_times_mean_free_path_1e-16_ohm_m2": 31.2, "lowest_plasma_frequency_eV": 1.87, "highest_plasma_frequency_eV": 2.62, "resistivity_times_mean_free_path_along_best_axis_1e-16_ohm_m2": 23.7, "resistivity_times_mean_free_path_along_worst_axis_1e-16_ohm_m2": 38.3}, "structure": {"cell": {"a": 9.777, "b": 3.035, "c": 7.727, "beta": 113.13}, "sites": [["Ti", "4i", 0.3326, 0, 0.1759], ["Ti", "4i", 0.3329, 0, 0.6582], ["In", "2a", 0, 0, 0], ["Al", "2c", 0, 0, 0.5]], "relaxed_in": "r²SCAN", "starting_structure": "a calculated one from the Alexandria database"}, "ground_state": {"method": "r²SCAN", "program": "dft", "energy_above_hull_meV_per_atom": 39, "magnetic_order": "antiferromagnetic"}, "notes_on_the_results": {"notes": ["The plasma frequency is 2.62 eV along b, 1.95 at 17° from c and 1.87 at 17° from the normal to the bc plane, with a root mean square of 2.17. On their own k-mesh, these sums have 0.42 states per eV and atom at the Fermi level.", "The resistivity times λ is 23.7 × 10⁻¹⁶ Ω m² along b, 35.7 at 9° from a and 38.3 at 9° from the normal to the ab plane, with a harmonic mean of 31.2.", "The remaining notes are on the crystal's structure and ground state.", "Only some starts reach its moments, and DFT often gives such a metal moments that the real one lacks, so this one's may not be real.", "In its magnetic order, a distortion strains the crystal by up to 0.8% and shifts atoms by up to 0.02 Å, which is averaged out in the structure that is given."]}, "run_times": {"this_property": ["r²SCAN single point with band energies, 12 runs (12 atoms, 480 k-points, spin-polarised): from 50 s (bands at 694 k-points) to 81 s (bands at 320 k-points) on 16 vCPUs (AMD EPYC), summing to 14 min.", "BoltzTraP2, band interpolation and Boltzmann transport, 3 runs (12 atoms, 18 bands): from 4 s (190 irreducible k-points) to 12 s (1,388 irreducible k-points) on 4 vCPUs (AMD EPYC), summing to 22 s.", "BoltzTraP2, band interpolation and Boltzmann transport (12 atoms, 18 bands, 4,164 irreducible k-points): 43 s on 32 vCPUs (AMD EPYC).", "Together these used 4.2 vCPU-hours."]}}